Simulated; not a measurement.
{"formula": "LaNbRh2Sb2", "space_group": "Pmn2_1", "property": "relaxed structure and formation energy", "method": {"name": "r²SCAN", "program": "dft", "known_error": "On compounds other than oxides and halides in our tests, it missed measured formation enthalpies by 0.06 eV per atom and volumes by 1.6% on average. Its competing phases and elements may have used any of our builds. Put on one zero, their energies agreed within 0.13 meV per atom in nine of ten, but about one magnetic run in fifty ended in another state."}, "notes": ["The values with spin–orbit coupling rest on a further run, with no atom moved. All the others leave it out.", "The hull is built from a list of measured and predicted phases of these elements, in the same method. Most of those were relaxed by a learned potential and then loosely by DFT, which in a few left the potential's cell as it was.", "In our tests the cohesive energies of 22 transition metals missed by 0.4 eV per atom on average, and a compound carries its elements' errors in proportion.", "A label such as Rh1 counts that element's sites, in the structure's order.", "Our list of phases has no other structure of this formula, so none was compared."], "caution": "Some of these results are doubtful; see the notes after them.", "values": {"formation_energy_eV_per_atom": -0.887, "energy_above_hull_meV_per_atom": 31, "cohesive_energy_eV_per_atom": 5.28, "band_gap_eV": 0.69, "gap_is_direct": false, "least_direct_gap_eV": 0.85, "density_g_per_cm3": 8.31, "volume_Å3_per_atom": 22.67, "magnetic_order": "none", "formation_energy_with_spin_orbit_eV_per_atom": -0.884, "band_gap_with_spin_orbit_eV": 0.69, "least_direct_gap_with_spin_orbit_eV": 0.85, "dimensions_of_bonding": 3, "is_polar": true, "nearest_neighbours_Å": {"Nb–Rh": 2.43, "Rh–Sb": 2.63, "La–Rh": 2.93}, "neighbours": {"La": "4 Rh (2 at 2.93, 1 at 3.06 and 1 at 3.12 Å) and 6 Sb at 3.24 to 3.36 Å", "Nb": "4 Rh (1 at 2.43, 1 at 2.64 and 2 at 2.74 Å) and 6 Sb at 3.11 to 3.33 Å", "Rh1": "4 Sb (1 at 2.63, 1 at 2.73 and 2 at 2.77 Å), 3 Nb (1 at 2.64 and 2 at 2.74 Å) and 1 La at 3.12 Å", "Rh2": "1 Nb at 2.43 Å, 4 Sb (2 at 2.69, 1 at 2.75 and 1 at 3.49 Å) and 3 La (2 at 2.93 and 1 at 3.06 Å)", "Sb1": "4 Rh (2 at 2.69, 1 at 2.73 and 1 at 3.49 Å), 2 Nb at 3.14 Å and 4 La (1 at 3.24, 1 at 3.29 and 2 at 3.36 Å)", "Sb2": "4 Rh (1 at 2.63, 1 at 2.75 and 2 at 2.77 Å), 4 Nb (2 at 3.11, 1 at 3.17 and 1 at 3.33 Å) and 2 La at 3.33 Å"}, "lowest_mixture_of_other_formulas": [{"formula": "Nb4Rh5Sb5", "space_group": "I-4", "share_of_atoms": 0.412, "formation_energy_eV_per_atom": -0.632, "structure_is_from": "OQMD"}, {"formula": "LaSb", "space_group": "Fm-3m", "share_of_atoms": 0.294, "formation_energy_eV_per_atom": -1.534, "structure_is_from": "the Materials Project"}, {"formula": "NbRh3", "space_group": "P6_3/mmc", "share_of_atoms": 0.196, "formation_energy_eV_per_atom": -0.582, "structure_is_from": "the Materials Project"}, {"formula": "LaRh2Sb2", "space_group": "P4/nmm", "share_of_atoms": 0.098, "formation_energy_eV_per_atom": -0.944, "structure_is_by_analogy": true}], "energy_above_that_mixture_meV_per_atom": 31}, "structure": {"cell": {"a": 4.495, "b": 9.307, "c": 6.503}, "sites": [["La", "2a", 0, 0.1183, 0], ["Nb", "2a", 0, 0.614, 0.0074], ["Rh", "2a", 0, 0.3961, 0.2682], ["Rh", "2a", 0, 0.828, 0.2224], ["Sb", "2a", 0, 0.1499, 0.4961], ["Sb", "2a", 0, 0.6174, 0.5198]], "relaxed_in": "r²SCAN", "before_relaxation": {"source": "a calculated one from the Open Quantum Materials Database", "space_group": "Pmn2_1", "cell": {"a": 4.513, "b": 9.262, "c": 6.515}, "sites": [["La", "2a", 0, 0.1198, 0], ["Nb", "2a", 0, 0.6159, 0.0039], ["Rh", "2a", 0, 0.3947, 0.2656], ["Rh", "2a", 0, 0.8353, 0.2248], ["Sb", "2a", 0, 0.1466, 0.4949], ["Sb", "2a", 0, 0.6175, 0.5175]]}}, "notes_on_the_results": {"notes": ["DFT reaches this structure both by itself and after a learned potential has taken the relaxation's first steps. No distortion of lower symmetry was looked for, except any that an order of spins or orbitals brings, so the crystal may be unstable against one.", "With a gap as narrow as this crystal's, r²SCAN can put the wrong valley lowest, as it does in Ge.", "The formation energy is relative to double hcp La, bcc Nb, fcc Rh and rhombohedral Sb.", "No moments survive from a start with parallel spins.", "The band gap is indirect, from Γ to a point near k = (0, 0, 0.43). The least direct gap lies at Γ. Here k is in the reciprocal axes of the conventional cell.", "Without spin–orbit coupling, a narrow gap in r²SCAN of a compound of Sb, Te, Hg or Tl can be too wide as well as too narrow."]}, "run_times": {"relaxation_and_ground_state": ["The learned potential PET-MAD, first guess at the structure, which DFT may not use (12 atoms): 16 s on 4 vCPUs (AMD EPYC).", "r²SCAN single point, 6 runs (12 atoms): from 15 s (48 k-points) to 44 s (192 k-points) on 4 vCPUs (AMD EPYC), summing to 2.9 min.", "r²SCAN relaxation (12 atoms, 105 k-points, 7 steps): 18 s on 16 vCPUs (AMD EPYC).", "r²SCAN relaxation (12 atoms, 36 k-points, 5 steps): 24 s on 4 vCPUs (AMD EPYC).", "r²SCAN single point with band energies (12 atoms, 96 k-points, bands at 115 k-points): 16 s on 16 vCPUs (AMD EPYC).", "r²SCAN single point with band energies, 2 runs (12 atoms, 96 k-points): 28 s (bands at 27 k-points) and 28 s (bands at 18 k-points) on 4 vCPUs (AMD EPYC).", "r²SCAN+SOC single point with band energies (12 atoms, 48 k-points, bands at 14 k-points): 31 s on 16 vCPUs (AMD EPYC).", "Together these used 35 vCPU-minutes."]}}